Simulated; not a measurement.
{"formula": "Cs2HgSn3S8", "space_group": "P2_12_12_1", "property": "the band gap in LAK, TASK, mTASK or HLE17, semilocal stand-ins for a hybrid", "method": {"name": "a meta-GGA made for gaps, starting from the crystal as relaxed in r²SCAN+rVV10", "program": "VASP 6.6.1", "settings": {"functional": "mTASK"}, "run_in": "mTASK", "in_general": "Each meta-GGA is self-consistent on the ground state's structure and magnetic order, without spin–orbit coupling. Against measured gaps, our mean signed errors for s–p semiconductors and for insulators over 4.5 eV were: TASK +0.1 and −0.5 eV, mTASK +0.4 and +0.5, LAK −0.2 and −2.4, HLE17 −0.3 and −1.7, and r²SCAN −0.6 and −2.5. All were low for oxides with empty d shells, and TASK averaged −0.7 in oxides and fluorides. VASP gives the levels, and our own scripts find the band edges. Any check in GPAW calls Libxc through a wrapper of our own for LAK and HLE17, and makes some of its PAW files afresh."}, "structure": {"cell": {"a": 7.676, "b": 12.216, "c": 17.966}, "sites": [["Cs", "4a", 0.2353, 0.1836, 0.1594], ["Cs", "4a", 0.2468, 0.1297, 0.5515], ["Hg", "4a", 0.0262, 0.9956, 0.3488], ["Sn", "4a", 0.0147, 0.4787, 0.653], ["Sn", "4a", 0.2318, 0.4242, 0.9845], ["Sn", "4a", 0.2364, 0.4487, 0.322], ["S", "4a", 0.0059, 0.1013, 0.7385], ["S", "4a", 0.0018, 0.614, 0.5518], ["S", "4a", 0.0246, 0.8815, 0.2283], ["S", "4a", 0.0334, 0.8687, 0.4617], ["S", "4a", 0.2305, 0.8625, 0.8528], ["S", "4a", 0.2316, 0.6282, 0.1594], ["S", "4a", 0.2365, 0.6178, 0.9506], ["S", "4a", 0.2421, 0.6422, 0.3575]], "relaxed_in": "r²SCAN+rVV10", "starting_structure": "a measured one from the Crystallography Open Database"}, "values": {"band_gap_in_mTASK_in_eV": 2.97, "excess_of_the_least_direct_gap_over_the_band_gap_in_mTASK_in_eV": 0}, "notes_on_the_results": {"notes": ["Band gap in mTASK, by VASP, on the structure that r²SCAN+rVV10 gave: 2.97 eV, direct, at Γ.", "Band gap in r²SCAN+rVV10 itself, by our DFT code in the ground state: 1.99 eV, direct, at Γ."]}, "run_times": {"this_calculation": ["VASP, mTASK ground state and band-edge search (56 atoms, 8 k-points): 2.0 h on 16 vCPUs (AMD EPYC)."]}}